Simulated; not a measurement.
{"formula": "SrLa4Au5", "space_group": "P4/mmm", "property": "optical response and colour of a metal", "method": {"name": "r²SCAN", "program": "dft", "known_error": "In our tests on 21 metals, its reflectance near 633 nm missed the measured one by 4 percentage points in the median, but by 19 to 28 in copper, TiN and AuAl₂, and in an earlier test by 38 in VN."}, "notes": ["The spectrum is that of independent particles, without local fields or spin–orbit coupling. The free electrons' damping isn't calculated, but taken as 0.1 eV. The transitions between bands are smeared by 0.1 eV, and their lifetimes, which would smooth peaks and dips, are left out.", "A reflectance is a flat surface's at normal incidence, and the colour is that of its mirror reflection in daylight. They and ε are means over polarisations. The film is free-standing and has that mean ε, and the sunlight is AM1.5G. The sphere is far smaller than the wavelength, and a value for a range is a mean over photon energy. The dip is the lowest clear local minimum from 390 to 750 nm, and its place is only rough.", "r²SCAN puts the filled d bands of Au too high, so any transitions from them begin too low, in a true metal by some tenths of an eV. r²SCAN misplaces the f levels of La, so the transitions from or to them are unreliable.", "The lowest plasmon is taken as the first energy at which ε₁ rises through zero with an ε₂ under 2, or under 5 if that zero is sharp. The strongest peak of energy loss can lie far higher. Over 8 eV ε₁ often grazes zero, so the plasmon can be many eV wide, and another zero could have counted. Its energy hasn't been tested against measurement."], "values": {"unscreened_plasma_energy_of_free_electrons_eV": 4.6, "least_unscreened_plasma_energy_over_polarisations_eV": 3.96, "polarisation_of_plasmon_and_onset": "across c", "lowest_plasmon_eV": 10.46, "interband_onset_eV": null, "reflectance_percent": {"450 nm": 41, "550 nm": 66, "633 nm": 60, "650 nm": 58}, "permittivity_at_633_nm": {"ε1": -6.9, "ε2": 16}, "dip_in_reflectance": {"wavelength_nm": 390, "reflectance_percent": 21}, "interband_ε2": {"0.5 eV": 58, "0.75 eV": 39, "1 eV": 24, "1.25 eV": 16, "1.5 eV": 13, "2 eV": 15, "3 eV": 3.6, "5 eV": 8.2}, "plasmonic_quality_−ε1/ε2_at_633_nm": 0.44, "colour_CIELAB": {"L*": 84, "a*": -8, "b*": 21, "C*": 23}, "sunlight_absorbed_by_an_opaque_piece_percent": 37, "daylight_through_a_10_nm_film_percent": 41, "width_of_hyperbolic_range_eV": 0.0, "absorption_of_a_small_sphere_in_water_um2_per_um3": {"400 to 700 nm": 36, "700 to 1350 nm": 7.1}, "mean_interband_ε2_from_800_to_2500_nm": 27}, "structure": {"cell": {"a": 3.774, "c": 19.04}, "sites": [["Sr", "1a", 0, 0, 0], ["La", "2g", 0, 0, 0.2011], ["La", "2g", 0, 0, 0.4006], ["Au", "1d", 0.5, 0.5, 0.5], ["Au", "2h", 0.5, 0.5, 0.1101], ["Au", "2h", 0.5, 0.5, 0.3012]], "relaxed_in": "r²SCAN", "starting_structure": "a calculated one from the Alexandria database"}, "ground_state": {"method": "r²SCAN", "program": "dft", "energy_above_hull_meV_per_atom": 55, "magnetic_order": "none"}, "notes_on_the_results": {"notes": ["The free electrons' plasma energy is 4.60 eV (4.9 across c and 4.0 along c). The plasmon is given for light polarised across c, where the crystal conducts best. That polarisation's ε₁ first rises through zero at 2.99 eV, but with an ε₂ of 3.7 that is too damped to count as a plasmon. With such a loss a zero counts only if its width is under a fifth of its energy, and this one's width is 0.82 eV. The lowest zero that is sharp, or has little loss, is the plasmon at 10.46 eV.", "Up to 8 eV, the mean ε₂ of the transitions between bands has a local peak of 9.6 at 4.8 eV. For light polarised across c, the ε₂ of the transitions between bands is already over 1 at 0.3 eV, the lowest energy that is looked at, so no onset is given. A clear window, in which it stays under 1 just above the plasmon, is looked for only where the plasmon lies under 5 eV.", "At 633 nm, depending on the polarisation, it reflects 61% across c and 58% along c, a contrast of 3 points.", "Between 0.5 and 5 eV, a small sphere of it in water absorbs with its most prominent peak at 2.70 eV, where its cross-section for each volume is 61 μm² per μm³ and ε is −2.6 + 4.4i for the polarisation that absorbs most. The sphere's plasmon needs ε₁ near −3.5 and a small ε₂.", "From 5.64 eV to 5.74 eV, ε₁ is negative for one polarisation and positive for another. But to count as hyperbolic it has to be larger in size than ε₂ in both, and no such range is 0.05 eV wide. Within that stretch it comes nearest at 5.69 eV, where ε is 0.29 + 7.0i across c and −0.30 + 7.2i along c."]}, "run_times": {"this_property": ["r²SCAN single point with independent-particle optics (10 atoms, 256 k-points, 128-point k-mesh for the optics, 206 bands, k·p interpolation between the k-points): 2.9 min on 4 vCPUs (AMD EPYC)."]}}